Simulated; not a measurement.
{"formula": "RuPd7", "space_group": "Fm-3m", "property": "Mössbauer parameters", "of": {"nucleus": "99Ru"}, "method": {"name": "r²SCAN", "program": "dft", "known_error": "In our tests its isomer shifts missed 11 measured ones by 0.06 mm/s on average, of a range of 1.9."}, "notes": ["The parameters are for atoms at rest. Velocities are for the γ ray of 89.4 keV. The coupling is eQVzz, for the excited level's tabulated quadrupole moment Q of +231 mb (Stone, IAEA, INDC(NDS)-0833, 2021).", "The hyperfine field rests on the calculated magnetic order, leaves out its orbital and dipolar parts, which can be as large, and isn't given as a value. In our tests on two oxides, with parallel spins, it was 0.9 and 2.9 times the measured one.", "The isomer shift is against Ru metal, from the density at the nucleus by a straight line that is fitted to the measured shifts of 11 sites. Four of those are complex ions, which we calculated in salts of our own choice. We haven't compared this nucleus's calculated couplings with measured ones.", "The gradients are those of the magnetic state, whose order, uneven filling of the orbitals or slight distortion can give a site a gradient or an asymmetry that the structure's symmetry forbids.", "The remaining notes are on the crystal's structure and ground state.", "r²SCAN can give a metal moments that are too large, or that the real one lacks, and can choose the wrong order."], "caution": "Some of these results are doubtful; see the notes after them.", "structure": {"cell": {"a": 7.812}, "sites": [["Ru", "4a", 0, 0, 0], ["Pd", "4b", 0.5, 0.5, 0.5], ["Pd", "24d", 0, 0.25, 0.25]], "relaxed_in": "r²SCAN", "starting_structure": "a guess, made by putting other elements into a known structure and scaling its cell"}, "values": {"sites": {"Ru": {"isomer_shift_mm_per_s": -0.27, "quadrupole_coupling_mm_per_s": 0.09, "Vzz_1e21_V_per_m2": 1.13, "asymmetry": 0, "Vzz_axis": "along ⟨100⟩", "contact_hyperfine_field_T": null}}}, "ground_state": {"method": "r²SCAN", "program": "dft", "energy_above_hull_meV_per_atom": 89, "magnetic_order": "antiferromagnetic", "kind_of_order_is_decided_in_this_method": false}, "notes_on_the_results": {"notes": ["At Ru, a coarser mesh of k-points changes the quadrupole coupling by 0.01 mm/s.", "At Ru the calculation gives a contact hyperfine field of size 33.0 T.", "By Löwdin's projections, Ru's d orbitals hold 6.99 electrons, and dxy + dx²−y² − (dxz + dyz)/2 − dz² is +0.05, with z along the axis of Vzz. These counts move charge from anions to cations, so they compare only between sites with like neighbours, and to about 0.03 electron. A positive imbalance makes Vzz more positive, but uneven p orbitals, which aren't counted, often outweigh it.", "The structure's symmetry would allow no gradient at Ru, but the magnetic order, or a distortion too slight to be shown, breaks that symmetry.", "The remaining notes are on the crystal's structure and ground state.", "The magnetic order is undecided, since the lowest states are too close to rank with confidence.", "In its magnetic order, a distortion strains the crystal by up to 0.5%, which is averaged out in the structure that is given.", "The ground state leaves out spin–orbit coupling, which is strong on Ru, and can change or remove the moments, and with them the order and any gap."]}, "run_times": {"this_property": ["r²SCAN single point with electric field gradients, 2 runs (16 atoms, spin-polarised): 52 s (392 k-points) and 71 s (768 k-points) on 16 vCPUs (AMD EPYC).", "r²SCAN single point (16 atoms, 512 k-points, spin-polarised): 62 s on 16 vCPUs (AMD EPYC).", "Together these used 49 vCPU-minutes."]}}